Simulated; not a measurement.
{"material": "amorphous Si₆₁Mg₃₉ oxide", "family": "silicate glasses and oxynitrides", "design": {"base": "Si", "second": "Mg", "second_percent": 39, "third": null, "third_percent": 0, "fourth": null, "fourth_percent": 0, "nitrogen": 0}, "nominal_atomic_percent": {"Mg": 14.94, "O": 61.69, "Si": 23.37}, "method": "One cell of this glass, which learned potentials quenched from the melt and DFT then relaxed. One cell's values scatter about the glass's. Springs kept the hot anions from pairing. So fast a quench leaves more disorder than a real glass has, and the composition may really crystallise or unmix. VASP then calculated the cells in r²SCAN+rVV10 at one k-point, without spin. A cell counts as relaxed if no force is over 0.15 eV/Å. A learned potential proposes how the ions follow a strain or a field, and directions in which it slides are pinned. That can leave one cell's modulus a fifth too high. The moduli are Voigt's averages, an upper bound. Neighbours are counted within 1.32 times the cation's usual distance to its three nearest anions, and their means are over the cations. The mean bond length averages each kind of bond's median. The formation energy is from the elements' crystals and molecules, whose runs had their own cutoff and k-meshes, with no correction. The electrons' responses are plain r²SCAN's. The spectrum is of independent electrons on a finer mesh, with the empty bands raised by HSE06's shift. Tauc's line is fitted where α is 30,000 to 200,000 per cm, and no gap is given where it ends well below the cells' lowest transitions. The index is at 633 nm, from ε∞ in a finite field, with that spectrum's dispersion.", "check_against_measurements": {"summary": "Against measurements on dense films and bulk glasses of oxides and oxynitrides, this method's mean error, and its root-mean-square error in a change, were: density 1% low and 5% (45 cases); Young's modulus 18% low and 21% (29 cases); index 1% high and 3% (34 cases); dielectric constant κ 3% low and 37% (76 cases); Tauc gap 13% low and 23% (31 cases, and 1 with no value). Over amorphous materials of all sorts, they were 1% high and 2% for 50 bond lengths, and 1% high and 13% for 53 coordination numbers. No formation energy or thermal conductivity was compared.", "properties": {"density": {"bar": "met", "least_change_taken_as_resolved": "12%"}, "Young's modulus": {"bar": "missed, with an error in a change of 21% (23% among films), against a bar of 11% and 64% for predicting no change", "least_change_taken_as_resolved": "26%"}, "refractive index": {"bar": "missed, with an error in a change of 4.1% among films, against a bar of 3.5% and 19% for predicting no change", "least_change_taken_as_resolved": "7%"}, "dielectric constant κ": {"bar": "missed, with an error in a change of 37% (45% among films), against a bar of 15% and 90% for predicting no change", "least_change_taken_as_resolved": "57%"}, "Tauc gap": {"bar": "missed, with an error in a change of 23%, against a bar of 9% and 39% for predicting no change", "least_change_taken_as_resolved": "26%"}, "mean bond length": {"bar": "missed, with an error in a change of 2.7% among films, against a bar of 2% and 22% for predicting no change", "least_change_taken_as_resolved": "4%"}, "mean coordination number": {"bar": "missed, with an error in a change of 13% (15% among films), against a bar of 10% and 69% for predicting no change", "least_change_taken_as_resolved": "17%"}}}, "atoms_in_the_cell": {"Mg": 15, "O": 61, "Si": 23}, "density_g_per_cm3": 2.679, "youngs_modulus_gpa": 81.487, "mean_coordination": 4.395, "mean_bond_length_angstrom": 1.806, "formation_energy_ev_per_atom": -2.969, "static_dielectric_constant": 5.947, "refractive_index": 1.569, "tauc_gap_ev": 6.284, "bulk_modulus_gpa": 56.464, "shear_modulus_gpa": 32.349, "electronic_dielectric_constant": 2.43, "hse06_gap_between_levels_at_gamma_ev": 5.622, "failures": [], "structure_from_the_learned_potential": {"cubic_cell_side_angstrom": 10.754, "positions_angstrom": {"Mg": [[1.376, 7.527, 5.473], [6.181, 6.765, 1.744], [10.204, 8.612, 7.618], [5.093, 0.252, 2.925], [4.164, 7.72, 3.54], [9.24, 1.928, 10.724], [10.421, 9.793, 0.804], [7.272, 7.878, 9.317], [5.209, 1.915, 0.255], [3.487, 4.697, 5.681], [5.469, 0.053, 7.803], [8.007, 1.103, 4.901], [8.115, 3.928, 1.62], [6.141, 4.455, 5.76], [7.422, 2.429, 7.814]], "O": [[10.319, 6.659, 1.2], [5.688, 3.222, 7.16], [0.637, 6.126, 9.613], [9.454, 3.91, 0.066], [7.142, 0.513, 3.168], [2.708, 2.771, 6.077], [4.849, 3.854, 4.427], [10.156, 4.604, 5.253], [1.67, 0.472, 5.398], [1.671, 10.388, 1.062], [6.076, 9.554, 9.189], [3.793, 9.485, 2.64], [1.665, 4.635, 7.575], [9.078, 1.648, 8.771], [3.975, 1.32, 4.298], [8.446, 3.592, 3.41], [1.1, 2.425, 1.161], [6.079, 0.015, 0.916], [5.752, 8.566, 6.525], [3.323, 1.376, 0.136], [4.112, 4.775, 8.057], [4.214, 6.483, 1.98], [0.691, 2.281, 7.751], [8.822, 6.379, 9.833], [4.028, 9.34, 0.079], [2.794, 3.282, 2.983], [0.498, 0.929, 10.013], [7.935, 3.092, 5.888], [9.886, 4.665, 8.17], [0.394, 6.91, 7.149], [0.439, 4.254, 2.93], [7.155, 10.7, 6.418], [7.439, 2.205, 0.924], [7.964, 8.321, 5.143], [2.186, 7.822, 1.209], [0.121, 6.748, 3.818], [5.058, 2.157, 2.228], [7.686, 5.574, 5.055], [9.815, 0.73, 5.178], [10.271, 8.568, 9.958], [3.455, 6.359, 10.178], [2.115, 5.024, 1.13], [10.744, 10.597, 7.556], [7.512, 4.216, 9.128], [6.07, 7.304, 3.631], [0.205, 9.032, 5.716], [3.866, 7.421, 7.864], [3.356, 8.01, 5.306], [5.876, 6.24, 9.283], [8.901, 0.227, 0.96], [10.203, 8.952, 2.481], [3.187, 2.583, 8.583], [6.832, 5.175, 0.814], [8.21, 8.503, 7.69], [5.125, 3.785, 10.073], [3.924, 0.396, 6.79], [8.44, 6.894, 2.919], [6.515, 8.183, 0.484], [5.655, 1.687, 8.982], [1.921, 5.525, 4.925], [4.964, 6.058, 5.91]], "Si": [[4.499, 7.531, 6.352], [0.52, 5.196, 4.238], [4.243, 2.763, 3.445], [5.653, 9.449, 10.724], [9.981, 7.423, 2.61], [0.475, 5.611, 8.053], [2.929, 9.292, 1.278], [3.102, 1.135, 5.698], [7.502, 0.714, 1.603], [1.804, 1.172, 0.347], [1.638, 3.739, 1.985], [2.057, 3.064, 7.564], [9.022, 4.742, 9.525], [7.514, 7.046, 4.263], [8.645, 4.145, 4.868], [7.322, 9.074, 6.452], [6.322, 4.859, 10.093], [10.286, 7.03, 10.394], [4.24, 6.174, 8.809], [2.985, 6.38, 0.956], [10.585, 1.155, 8.483], [0.212, 10.624, 5.792], [4.761, 3.096, 8.495]]}}, "structure_relaxed_by_dft": {"cubic_cell_side_angstrom": 10.718, "positions_angstrom": {"Mg": [[1.381, 7.507, 5.446], [6.179, 6.738, 1.748], [10.184, 8.591, 7.581], [5.072, 0.252, 2.913], [4.141, 7.678, 3.518], [9.206, 1.913, 10.681], [10.386, 9.758, 0.802], [7.277, 7.851, 9.298], [5.206, 1.919, 0.26], [3.495, 4.69, 5.704], [5.426, 0.046, 7.797], [7.959, 1.123, 4.889], [8.105, 3.928, 1.613], [6.137, 4.439, 5.76], [7.374, 2.368, 7.778]], "O": [[10.277, 6.625, 1.201], [5.647, 3.179, 7.123], [0.636, 6.093, 9.581], [9.429, 3.888, 0.054], [7.115, 0.509, 3.173], [2.705, 2.76, 6.056], [4.841, 3.862, 4.422], [10.146, 4.583, 5.261], [1.66, 0.481, 5.343], [1.661, 10.337, 1.036], [6.076, 9.522, 9.16], [3.777, 9.451, 2.627], [1.66, 4.627, 7.537], [9.028, 1.629, 8.736], [3.987, 1.32, 4.294], [8.413, 3.605, 3.41], [1.09, 2.403, 1.148], [6.053, 0.01, 0.924], [5.727, 8.574, 6.517], [3.33, 1.357, 0.143], [4.089, 4.753, 8.012], [4.212, 6.448, 1.96], [0.663, 2.285, 7.702], [8.787, 6.356, 9.789], [4.017, 9.28, 0.069], [2.775, 3.25, 2.986], [0.501, 0.928, 9.956], [7.909, 3.088, 5.886], [9.842, 4.651, 8.119], [0.397, 6.898, 7.117], [0.429, 4.234, 2.921], [7.128, 10.704, 6.426], [7.413, 2.204, 0.923], [7.931, 8.33, 5.128], [2.165, 7.778, 1.212], [0.131, 6.724, 3.811], [5.057, 2.164, 2.22], [7.683, 5.574, 5.078], [9.767, 0.749, 5.151], [10.236, 8.542, 9.924], [3.429, 6.331, 10.13], [2.109, 4.984, 1.117], [10.71, 10.56, 7.507], [7.474, 4.189, 9.084], [6.042, 7.275, 3.635], [0.201, 9.002, 5.664], [3.827, 7.406, 7.831], [3.348, 7.993, 5.276], [5.855, 6.226, 9.236], [8.869, 0.22, 0.953], [10.173, 8.93, 2.48], [3.149, 2.569, 8.571], [6.816, 5.158, 0.807], [8.196, 8.485, 7.671], [5.089, 3.778, 10.04], [3.888, 0.376, 6.779], [8.412, 6.867, 2.925], [6.516, 8.151, 0.493], [5.627, 1.671, 8.969], [1.945, 5.51, 4.904], [4.977, 6.054, 5.912]], "Si": [[4.488, 7.527, 6.332], [0.537, 5.174, 4.23], [4.24, 2.765, 3.439], [5.642, 9.409, 10.692], [9.949, 7.399, 2.61], [0.47, 5.595, 8.015], [2.914, 9.248, 1.265], [3.091, 1.13, 5.673], [7.475, 0.71, 1.605], [1.804, 1.158, 0.329], [1.626, 3.707, 1.98], [2.037, 3.055, 7.534], [8.984, 4.716, 9.477], [7.489, 7.035, 4.271], [8.631, 4.141, 4.875], [7.301, 9.074, 6.449], [6.295, 4.844, 10.052], [10.25, 7.002, 10.36], [4.219, 6.156, 8.766], [2.972, 6.342, 0.945], [10.537, 1.149, 8.437], [0.204, 10.593, 5.742], [4.728, 3.073, 8.469]]}}, "run_times": ["melt and quench on the learned potential PET-MAD-S 1.6 (with VASP's single points, to correct its pressure), 6 runs (99 to 102 atoms): 2,812 to 6,003 s each on 4 vCPUs (AMD EPYC, Intel Xeon).", "r²SCAN+rVV10 relaxation in VASP, 6 runs (99 to 102 atoms): 175 to 873 s each on 16 vCPUs (AMD EPYC, Intel Xeon).", "r²SCAN response to a field in VASP, 4 runs (99 to 102 atoms): 674 to 1,679 s each on 16 vCPUs (AMD EPYC, Intel Xeon).", "r²SCAN+rVV10 force constants in VASP, 4 runs (99 to 102 atoms): 388 to 684 s each on 16 vCPUs (AMD EPYC, Intel Xeon).", "r²SCAN+rVV10 elastic constants in VASP, 6 runs (99 to 102 atoms): 623 to 988 s each on 16 vCPUs (AMD EPYC, Intel Xeon).", "HSE06 levels in VASP, 4 runs (99 to 102 atoms): 75 to 143 s each on 16 vCPUs (AMD EPYC, Intel Xeon).", "r²SCAN optical spectrum in VASP, 4 runs (99 to 102 atoms): 360 to 747 s each on 16 vCPUs (AMD EPYC, Intel Xeon).", "r²SCAN response to a field in VASP (again, by damped steps, as the Born charges had missed their sum rule) (102 atoms): 1,156 s on 16 vCPUs (Intel Xeon)."]}